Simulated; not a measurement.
{"formula": "VBO3", "space_group": "R-3c", "property": "relaxed structure and ground state", "method": {"name": "r²SCAN+D3", "program": "dft", "in_general": "The crystal is relaxed with density functional theory in a plane-wave PAW code, using r²SCAN+D3, with spin. That is r²SCAN, a meta-GGA functional, with the D3(BJ) correction for dispersion forces. DFT starts from a learned potential's guess (PET-MAD or PET-OMat) where that lies near the starting structure, and from the starting structure too where the guess goes far. A few collinear magnetic orders are tried wherever a moment survives, and the relaxation keeps the starting symmetry unless such an order lowers it. All this is at 0 K, for perfectly ordered crystals, without zero-point energy, spin–orbit coupling or a Hubbard U. D3 adds an attraction between pairs of atoms, whose strength goes by their elements and their numbers of neighbours. It is used with Becke–Johnson damping and without its three-body term. D4 has one, but its pair terms differ too, since they depend on charges and have other fitted numbers. In the binding between layers, chains or molecules, that difference outweighed the triples in about half of 38 crystals that we compared. For some elements the pairs' strength can change abruptly with the number of neighbours, which put steps of up to 75 meV per atom in the energies of their measured crystals as we scaled the cells. Such steps turned up with Cr, Mn, Fe, Co, Ni, Ge, Mo, Tc, Ru, Pd, In, Sn, W, Re, Tl and Pb, though seldom with some of them."}, "structure": {"cell": {"a": 4.611, "c": 14.454}, "sites": [["V", "6b", 0, 0, 0], ["B", "6a", 0, 0, 0.25], ["O", "18e", 0.2985, 0, 0.25]], "relaxed_in": "r²SCAN+D3", "starting_structure": "a measured one from the Crystallography Open Database", "before_relaxation": {"space_group": "R-3c", "cell": {"a": 4.62, "c": 14.509}, "sites": [["V", "6b", 0, 0, 0], ["B", "6a", 0, 0, 0.25], ["O", "18e", 0.3003, 0, 0.25]]}}, "values": {"volume_Å3_per_atom": 8.87, "density_g_per_cm3": 4.11, "formation_energy_eV_per_atom": -2.646, "band_gap_eV": 0.35, "least_direct_gap_eV": 0.41, "magnetic_order": "ferromagnetic", "net_spin_moment_μB_per_formula_unit": 2.0, "largest_atomic_spin_moment_μB": 1.59}, "measured": ["Measured at an unlisted temperature: a = 4.620 Å and c = 14.509 Å (Huppertz and Haberer, Zeitschrift für Naturforschung B 63, 713, 2008; COD 7209472). That crystal was made under high pressure. The relaxed volume is 0.8% smaller. In the measured cell, the relaxed fractional coordinates put every atom within 0.01 Å of its measured place."], "notes_on_the_results": {"notes": ["Relaxed VBO₃: space group R-3c, 10 atoms in the primitive cell, 8.87 Å³ per atom, 4.11 g/cm³", "Neighbours: V has 6 O at 2.02 Å [VO₆ octahedron]. B has 3 O at 1.38 Å. O has 1 B at 1.38 Å and 2 V at 2.02 Å. The shortest V–V distance is 3.59 Å.", "Formation energy: −2.646 eV per atom, from bcc V (space group Im-3m), α-rhombohedral B (space group R-3m) and O₂ molecules.", "Magnetism: ferromagnetic, with a net moment of 2.00 μB per formula unit (μ₀M = 0.525 T). The moments within atomic spheres, whose radii are about 0.4 of each atom's shortest bond and so grow with it, are V 1.59 μB.", "This is the lowest state found from eight collinear starts. On the structure relaxed from parallel spins, rougher runs with fewer k-points give the states these energies in meV per V, by the share of V–V pairs that are opposed: parallel, 0; 1/6 at 3.59 Å and 1/3 at 4.61 Å, +5.6; 1/3 at 3.59 Å and 2/3 at 4.61 Å, +11.3; half at 3.59 Å and 2/3 at 4.61 Å, +15.3; all at 3.59 Å and none at 4.61 Å, +35. With each relaxed and with the full k-points, the best other state of short period lies 11.2 meV per V higher. An order that turns over less often, as with two layers up and two down, or unevenly, as with one spin in four, lies closer to parallel spins, at +5.6 meV per V with the full k-points, but isn't counted as the best other state. The list leaves out further states, from +16.9 up.", "Band gap (r²SCAN+D3): 0.35 eV, indirect, from a point near k = (0, 0.24, 0.67) to Γ. Both edges belong to the majority spin. The least direct gap within one spin is 0.41 eV, at Γ. Here k is in the reciprocal axes of the conventional cell."]}, "run_times": {"this_calculation": ["The learned potential PET-OMat, first guess at the structure, which DFT may not use (10 atoms): 8 s on 4 vCPUs (AMD EPYC).", "r²SCAN+D3 single point, 9 runs: from 6 s (10 atoms, 256 k-points, spin-polarised, light settings) to 29 s (10 atoms, 8×8×8 k-mesh, spin-polarised) on 4 vCPUs, summing to 90 s.", "r²SCAN+D3 single point, 6 runs (spin-polarised): from 6 s (20 atoms, 100 k-points, light settings) to 42 s (20 atoms, 256 k-points) on 16 vCPUs, summing to 95 s.", "r²SCAN+D3 relaxation, 2 runs (spin-polarised): 9 s (10 atoms, 200 k-points, 6 steps) and 65 s (20 atoms, 256 k-points, 5 steps) on 16 vCPUs (Intel Xeon).", "r²SCAN+D3 single point with band energies (10 atoms, 8×8×8 k-mesh, bands at 166 k-points, spin-polarised): 6 s on 16 vCPUs (AMD EPYC).", "r²SCAN+D3 single point with band energies, 2 runs (10 atoms, 8×8×8 k-mesh, spin-polarised): 13 s (bands at 22 k-points) and 21 s (bands at 19 k-points) on 4 vCPUs (Intel Xeon).", "s-dftd3, D3 dispersion energies at several volumes (10 atoms): 1 s on 4 vCPUs (Intel Xeon).", "Together these used 56 vCPU-minutes."]}}